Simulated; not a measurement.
{"material": "amorphous Hf₇₃Y₂₇ oxide", "nominal_atomic_percent": {"Hf": 25.48, "O": 65.1, "Y": 9.42}, "how_its_cells_were_made": "The learned potential PET-MAD-S 1.6 cooled 6 melts of about 102 atoms (starting temperature 4400 to 4500 K) at 96 to 300 K/ps, with its pressure corrected to DFT's, to 45% of their starting temperature, and then to 300 K in a few ps. VASP, in r²SCAN+rVV10 without spin, then relaxed each glass's atoms and volume at 0 K. Springs kept the hot anions from pairing. So fast a quench leaves more disorder than a real glass has, and the composition may really crystallise or unmix.", "cell": "Number 2 of 6. One cell's values scatter about the glass's.", "atoms_in_the_cell": {"Hf": 26, "O": 67, "Y": 10}, "structure": {"method": "A learned potential's quench, last relaxed in r²SCAN+rVV10 by our DFT code.", "cubic_cell_side_angstrom": 10.98, "positions_angstrom": {"Hf": [[5.38, 9.52, 10.82], [0.65, 0.23, 7.14], [8.82, 3.93, 1.42], [1.59, 10.0, 10.0], [9.27, 6.55, 4.19], [0.29, 1.35, 1.94], [9.99, 3.57, 7.42], [2.83, 1.35, 4.07], [4.19, 4.0, 5.55], [6.02, 5.83, 10.82], [6.24, 1.9, 1.23], [4.49, 7.85, 8.08], [5.39, 7.54, 3.15], [2.95, 9.45, 2.32], [6.88, 4.83, 3.94], [8.76, 9.54, 9.66], [9.72, 5.85, 9.95], [7.09, 1.38, 7.36], [2.69, 6.85, 10.42], [9.07, 1.38, 4.36], [5.96, 0.3, 4.36], [2.11, 5.3, 7.55], [9.32, 1.72, 9.95], [4.55, 3.32, 9.21], [10.41, 9.58, 4.46], [3.1, 1.49, 0.51]], "O": [[2.72, 3.51, 4.19], [9.96, 7.82, 9.95], [3.52, 3.66, 7.43], [2.24, 0.74, 5.92], [8.51, 5.43, 2.73], [3.59, 6.01, 8.78], [10.31, 2.56, 0.61], [10.16, 3.8, 9.51], [8.04, 3.06, 7.87], [4.0, 10.61, 3.8], [10.3, 0.31, 5.61], [5.31, 1.8, 8.0], [8.38, 10.25, 4.49], [9.38, 5.73, 7.94], [0.21, 5.99, 3.84], [6.27, 9.31, 3.66], [10.9, 9.96, 8.76], [2.48, 8.37, 9.13], [6.15, 4.17, 5.77], [4.62, 1.83, 5.07], [10.05, 0.01, 2.83], [9.69, 2.85, 2.96], [9.35, 10.96, 0.08], [2.29, 0.11, 8.5], [1.18, 8.92, 3.46], [1.77, 8.46, 0.7], [9.81, 2.79, 5.6], [0.83, 4.0, 6.68], [0.71, 9.33, 6.18], [2.7, 2.91, 9.99], [1.87, 2.89, 1.61], [2.2, 5.75, 1.11], [8.01, 5.4, 10.83], [5.99, 4.74, 9.02], [9.48, 8.04, 5.54], [6.02, 6.3, 1.77], [0.82, 1.75, 3.86], [10.43, 5.33, 0.87], [4.87, 5.16, 3.8], [1.12, 0.72, 0.05], [7.26, 0.99, 2.9], [5.06, 9.65, 8.82], [6.98, 6.9, 4.39], [4.34, 2.1, 2.13], [3.31, 5.83, 5.99], [8.56, 5.11, 5.37], [4.71, 8.72, 1.6], [6.9, 3.55, 2.33], [7.81, 2.58, 0.07], [6.17, 7.22, 7.26], [10.53, 1.69, 8.16], [9.58, 8.19, 2.84], [3.46, 10.44, 0.17], [7.37, 1.66, 5.37], [8.43, 8.89, 7.81], [1.04, 6.73, 6.78], [6.13, 10.63, 6.31], [4.84, 7.44, 10.31], [7.35, 8.78, 10.86], [3.43, 7.7, 3.47], [2.16, 0.37, 2.28], [8.06, 0.43, 8.85], [4.95, 1.82, 10.59], [1.1, 5.8, 9.52], [4.66, 4.45, 0.2], [3.74, 8.84, 6.55], [6.36, 10.91, 0.86]], "Y": [[4.02, 0.06, 7.16], [0.42, 3.79, 4.47], [1.0, 3.94, 10.89], [7.31, 8.73, 5.92], [0.44, 7.14, 1.96], [7.23, 5.27, 7.29], [8.09, 9.97, 2.1], [2.25, 7.82, 5.33], [10.49, 7.97, 7.57], [3.61, 4.35, 2.19]]}}, "density": {"method": "The volume that VASP's r²SCAN+rVV10 gave after the learned potential's quench.", "known_error": "It was 4% from the measured density (root mean square) in 45 oxide glasses and dense films.", "g_per_cm3": 8.28}, "thermal_conductivity": {"method": "Calculated by the harmonic theory of Allen and Feldman, in r²SCAN+rVV10 without spin, by our plane-wave PAW DFT code. That relaxed the cell's atoms again at its volume, to 0.003 eV/Å, and found its force constants by perturbation theory, at 500 eV and Γ. They were interpolated to 4×4×4 wavevectors, with the long-ranged forces of the Born charges. A mode's diffusivity sums its couplings to the others by the heat flux, and we gave that sum's delta function a Gaussian's standard deviation of 1 meV, which is four spacings of the lower half of the modes. The modes have Bose–Einstein statistics, and the structure is frozen at every temperature. Anharmonicity, the long free paths of sound waves, any electrons' heat and a film's interfaces are left out.", "known_error": "It usually reads low, and it failed its check on films. For about 55 bulk oxide glasses at room temperature, it gave a median 0.8 of the measured value, and 0.65 to 1.1 for eight in ten. About a quarter of those were measured as diffusivities, which we multiplied by our own heat capacities. For 19 oxide and nitride films the median was 0.8 too, but that range was 0.5 to 1.6, and it predicted the changes between one laboratory's films no better than assuming none. In–Zn and In–Ga–Zn oxides read 0.45 to 0.75, and no oxide of Hf or Zr could be checked. Other temperatures are nearly unchecked, and the cold values can be much lower still, as Si₃N₄'s was at 100 K.", "at_300_k_w_per_m_k": 0.85, "along_x_y_and_z_at_300_k_w_per_m_k": [0.864, 0.822, 0.864], "by_temperature_w_per_m_k": {"100 K": 0.427, "150 K": 0.587, "200 K": 0.706, "250 K": 0.79, "300 K": 0.85, "400 K": 0.924, "500 K": 0.964, "600 K": 0.988}}, "dielectric_response": {"method": "Perturbation theory in r²SCAN+rVV10 by our DFT code, on a shifted 2×2×2 mesh, with the ions' part from the harmonic modes at Γ. One soft mode can dominate that part in a cell.", "known_error": "These weren't themselves checked against measurements. In 356 oxide cells both constants were a median 2% above those of a method in VASP, whose static constant erred by about 25% against measured oxides. That one was 1.6 to 1.8 times too high for five of nine films with much La or Zr, and only 0.4 to 0.6 of the four highest measured constants, those of Nb₂O₅, SrTa₂O₆, LaLuO₃ and a bismuth borate.", "electronic_dielectric_constant": 4.22, "static_dielectric_constant": 18.5, "mean_born_charges_e": {"Hf": 4.9, "O": -2.48, "Y": 3.89}}, "notes_on_the_results": {"remarks": ["1 of the 6 melts showed Bragg peaks at first, and ended amorphous only when cooled again, faster."]}, "run_times": ["r²SCAN+rVV10 relaxation, perturbation theory with a field and Allen–Feldman sums in our DFT code (103 atoms): 628 s on 16 vCPUs (AMD EPYC)."]}